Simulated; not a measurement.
{"formula": "TmYH2Br4", "space_group": "P-6m2", "property": "band gap", "method": {"name": "HSE06, without phonons or spin–orbit coupling", "program": "our DFT code"}, "notes": ["HSE06's band edges were sought on its k-mesh, at points where the ground state's bands lie at or near their edges, and where its own levels pointed to a narrower gap. So a place that symmetry doesn't fix is usually taken from those bands, and is only rough.", "Real 4f levels can lie within the gap, and absorb light below it.", "Coordinates of k are in the reciprocal axes of the conventional cell.", "The remaining notes are on the crystal's structure and ground state.", "Tm is calculated as trivalent, with its 4f electrons held in the core, so their moment and levels are left out. Its PAW file is pslibrary's, regenerated with an added f projector that was set by agreement with VASP.", "Tm's empty 4f level may really lie below the conduction band, and narrow the gap."], "structure": {"cell": {"a": 3.777, "c": 13.974}, "sites": [["Tm", "1a", 0, 0, 0], ["Y", "1b", 0, 0, 0.5], ["H", "1c", "1/3", "2/3", 0], ["H", "1f", "2/3", "1/3", 0.5], ["Br", "2h", "1/3", "2/3", 0.3624], ["Br", "2i", "2/3", "1/3", 0.1343]], "relaxed_in": "r²SCAN+rVV10", "starting_structure": "a calculated one from the Open Quantum Materials Database"}, "values": {"band_gap_eV": 4.56, "gap_type": "indirect", "valence_top_at": "Γ", "conduction_bottom_at": "near k = (0.15, 0.03, 0)", "least_direct_gap_eV": 4.67, "least_direct_gap_at": "Γ"}, "ground_state": {"method": "r²SCAN+rVV10", "program": "our DFT code", "energy_above_hull_meV_per_atom": 2, "band_gap_eV": 3.98, "magnetic_order_without_4f_moments": "none"}, "notes_on_the_results": {"on_the_method": {"known_error": "In our tests on ten ionic halides to which it gave 4 to 6 eV, HSE06 was 1.1 to 2.6 eV narrower than the measured band gap."}}, "run_times": {"this_property": ["Our DFT code, HSE06 single point with band energies (8 atoms, 50 k-points, bands at 2 k-points): 48 s on 16 vCPUs (Intel Xeon)."]}}